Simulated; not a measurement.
{"formula": "YSbS3", "space_group": "P2_1/m", "property": "point defect", "of": {"defect": "interstitial Sb"}, "method": {"name": "r²SCAN+rVV10 supercell at one k-point, searched from several starting structures in PBEsol, corrected for its size, and set against HSE06's band edges", "program": "VASP 6.6.1, with our DFT code for the band edges and the permittivity, and pydefect 0.10.1 for the correction"}, "notes": ["Charges from +3 to +1 were calculated, in a supercell of 50 atoms whose images lie 11.0 Å apart. There, at one mean-value k-point, away from Γ, VASP relaxed 14 defect structures with PBEsol, and then, with r²SCAN+rVV10, the best at each charge that the defect held. A relaxation stops, often at its first step in the second functional, once it is predicted to gain under 4 meV more in the first or 8 meV in the second, and that gain is counted. One that runs out of steps may have up to 50 meV left. The size correction (after Kumagai and Oba) uses a static permittivity of 14 to 41 by axis.", "Only its likeliest places were calculated, so a lower one may have been missed. Only the nearest neighbours are listed, so longer bonds may be left out.", "The remaining notes are on the crystal's structure and ground state.", "Without spin–orbit coupling, a narrow gap in r²SCAN+rVV10 of a compound of Sb, Te, Hg or Tl can be too wide as well as too narrow."], "caution": "Some of these results are doubtful; see the notes after them.", "values": {"host_band_gap_eV": 1.38, "stable_charges": [3, 1], "further_charges_may_be_stable": true, "transition_levels": [{"charges": "+3/+1", "above_valence_band_eV": 0.65, "below_conduction_band_eV": 0.74}], "formation_energy_with_fermi_level_at_valence_band_top_eV": {"+3": -0.31, "+2": 1.06, "+1": 0.98}, "formation_energy_with_fermi_level_in_mid_gap_eV": 1.67, "growth_for_these_energies": {"favours_the_defect": "most", "chemical_potentials_from_elements_at_0_K_eV": {"Sb": 0.0}, "in_equilibrium_with": ["the phases into which the crystal would decompose, in its place", "elemental Sb"]}, "opposite_growth": {"chemical_potentials_from_elements_at_0_K_eV": {"Sb": -0.67}, "in_equilibrium_with": ["the phases into which the crystal would decompose, in its place", "solid Sb₂S₃ from the Materials Project", "solid Y₂S₃ from the Materials Project", "solid YS₂ (structure by analogy)"], "adds_to_formation_energy_eV": 0.67}}, "structure": {"cell": {"a": 7.529, "b": 3.992, "c": 7.664, "beta": 94.54}, "sites": [["Y", "2e", 0.0853, 0.25, 0.241], ["Sb", "2e", 0.4096, 0.25, 0.8234], ["S", "2e", 0.1298, 0.25, 0.6258], ["S", "2e", 0.462, 0.25, 0.3345], ["S", "2e", 0.8115, 0.25, 0.9727]], "relaxed_in": "r²SCAN+rVV10", "starting_structure": "a calculated one from the Alexandria database"}, "ground_state": {"method": "r²SCAN+rVV10", "program": "our DFT code", "energy_above_hull_meV_per_atom": 32, "magnetic_order": "none"}, "notes_on_the_results": {"notes": ["Aligned by the mean electrostatic potential, HSE06's valence-band top lies 0.24 eV below r²SCAN+rVV10's, and its conduction-band bottom 0.18 eV above r²SCAN+rVV10's, whose gap is 0.96 eV with the supercell's settings. These values leave out spin–orbit coupling, which narrows the ground state's gap by 0.02 eV. Unless it is said below, a deep level stays put while those edges move, so its depth changes by that edge's shift.", "The level (+3/+1) takes more than one electron at once (negative U), and there the charge +2 lies 0.72 eV higher.", "At a charge of +3, it has 4 S at 2.37 to 2.88 Å. At a charge of +1, it has 3 S at 2.43 to 2.87 Å and 1 Sb at 2.76 Å, and one S atom has moved 1.1 Å away from it.", "These energies put the crystal 32 meV per atom above its competing phases of other formulas, so it is taken as level with them, which narrows the chemical potentials' range or fixes them.", "At a charge of +1 at least one starting structure didn't settle, or rearranged the whole cell, and is left out. No run was made at a negative charge, since the search stops where PBEsol shows no level of the defect's own for more electrons, so such a state isn't ruled out. The search stops at a charge of +3, though the defect has more electrons to lose. So a level may be missing, and the formation energy too high where the Fermi level is low.", "No charge more negative than +1 was calculated. The defect may rearrange again to take more carriers, so which of those are stable isn't known.", "These numbers aren't settled, and are only for information. With the Fermi level at the valence-band top, the formation energy came out at 2.35 eV at a charge of 0. Counted from the valence-band top, the runs put the level (+1/0) at 1.36 eV.", "With the Fermi level less than 0.10 eV above the valence-band top its energy is below zero, so it would form until it had pushed the Fermi level back.", "The remaining notes are on the crystal's structure and ground state.", "The crystal's relaxation moved far from the starting structure.", "The crystal's strongest bonds, judged by their lengths, formed layers before its relaxation, and now form a three-dimensional network."], "on_the_method": {"known_error": "This sort of defect wasn't checked systematically, but donors' levels deeper than 0.1 eV were 0.4 eV from measured ones on average, and anion vacancies' 0.6 eV; formation energies were 0.5 eV off for Schottky and Frenkel pairs, nearly all in halides, and a like calculation of neutral oxygen vacancies was 0.8 eV off."}}, "run_times": {"this_property": ["Our DFT code, r²SCAN single point, 2 runs (10 atoms): 9 s (40 k-points) and 15 s (168 k-points) on 4 vCPUs (AMD EPYC).", "Our DFT code, r²SCAN single point with band energies (10 atoms, 40 k-points, bands at 93 k-points): 6 s on 16 vCPUs (AMD EPYC).", "Our DFT code, r²SCAN single point with band energies (10 atoms, 40 k-points, bands at 11 k-points): 7 s on 4 vCPUs (AMD EPYC).", "Our DFT code, HSE06 single point with band energies (10 atoms, 72 k-points, bands at 1 k-point): 77 s on 16 vCPUs (Intel Xeon).", "Our DFT code, r²SCAN single point with band energies (10 atoms, 96 k-points, bands at 4 k-points): 10 s on 4 vCPUs (Intel Xeon).", "Our DFT code, r²SCAN DFPT Γ-point phonons, permittivity and Born charges with their ground state (10 atoms, 90 k-points, further k-points of its own for the field's response): 66 s on 16 vCPUs (Intel Xeon).", "pydefect, finite-size charge corrections, 17 runs: 2 to 3 s each on 4 vCPUs, summing to 37 s.", "Its runs, timed or not, include those on the perfect crystal, and any on an element, but not those behind its hull of competing phases."]}}